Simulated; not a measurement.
{"formula": "Ca2Au5Ga4", "space_group": "Fmmm", "property": "electric field gradients and quadrupole couplings", "method": {"name": "r²SCAN", "program": "dft", "known_error": "These runs use's own PAW data, which differ from the ground state's."}, "notes": ["The gradients are for atoms at rest. Vzz is the tensor's principal value of largest size. A coupling is the size of eQVzz/h, for the isotope's tabulated quadrupole moment Q (Stone, IAEA, INDC(NDS)-0833, 2021). A site's number counts its element's sites in the structure's order.", "Spin–orbit coupling is left out, which can move the gradients at and beside Au. In our tests it moved some heavy elements' by next to nothing, and Bi's in Bi₂Se₃ by over half."], "caution": "Some of these results are doubtful; see the notes after them.", "structure": {"cell": {"a": 5.92, "b": 9.854, "c": 15.599}, "sites": [["Ca", "8i", 0, 0, 0.3613], ["Au", "4a", 0, 0, 0], ["Au", "8e", 0.25, 0.25, 0], ["Au", "8f", 0.25, 0.25, 0.25], ["Ga", "16m", 0, 0.1493, 0.1326]], "relaxed_in": "r²SCAN", "starting_structure": "a calculated one from the Alexandria database"}, "values": {"sites": {"Ca": {"Vzz_1e21_V_per_m2": 1.29, "asymmetry": 0.25, "isotope": "43Ca", "quadrupole_coupling_size_MHz": 1.27, "highest_NQR_line_MHz": 0.271}, "Au1": {"Vzz_1e21_V_per_m2": 12.5, "asymmetry": 0.65, "Vzz_axis": "along a", "isotope": "197Au", "quadrupole_coupling_size_MHz": 166, "highest_NQR_line_MHz": 88.7}, "Au2": {"Vzz_1e21_V_per_m2": -12.0, "asymmetry": 0.18, "Vzz_axis": "at 49° to its shortest bond (to Ga)", "isotope": "197Au", "quadrupole_coupling_size_MHz": 158, "highest_NQR_line_MHz": 79.6}, "Au3": {"Vzz_1e21_V_per_m2": 10.2, "asymmetry": 0.46, "Vzz_axis": "along b", "isotope": "197Au", "quadrupole_coupling_size_MHz": 134, "highest_NQR_line_MHz": 69.5}, "Ga": {"Vzz_1e21_V_per_m2": -7.13, "asymmetry": 0.78, "isotope": "69Ga", "quadrupole_coupling_size_MHz": 29.5, "highest_NQR_line_MHz": 16.2}}}, "ground_state": {"method": "r²SCAN", "program": "dft", "energy_above_hull_meV_per_atom": 106, "magnetic_order": "none"}, "notes_on_the_results": {"notes": ["At Au3, a coarser mesh of k-points changes the gradient by 6%.", "By Löwdin's projections in the DFT code, Au1's d orbitals hold 9.61 electrons, and dxy + dx²−y² − (dxz + dyz)/2 − dz² is −0.11, with z along the axis of Vzz; Au2's d orbitals hold 9.66 electrons, and dxy + dx²−y² − (dxz + dyz)/2 − dz² is +0.04, with z along the axis of Vzz; Au3's d orbitals hold 9.60 electrons, and dxy + dx²−y² − (dxz + dyz)/2 − dz² is −0.04, with z along the axis of Vzz. These counts move charge from anions to cations, so they compare only between sites with like neighbours, and to about 0.03 electron. A positive imbalance makes Vzz more positive, but uneven p orbitals, which aren't counted, often outweigh it.", "The gradient at Au1, Au2 and Au3 is less sure than the known error says. Those of linear gold(I) were 11 to 38% too small, and those of square-planar gold(III) up to 1.9 mm/s off, most of all where the measured one is near zero.", "At Ca and Ga, a coarser mesh of k-points may change the gradient by up to a quarter, or by 0.04 × 10²¹ V/m² where it is small."]}, "run_times": {"this_property": ["r²SCAN single point with electric field gradients (11 atoms, 1,008 k-points): 2.2 min on 4 vCPUs (Intel Xeon).", "r²SCAN single point with electric field gradients on a coarser k-mesh as a check (11 atoms, 448 k-points): 62 s on 4 vCPUs (Intel Xeon).", "r²SCAN single point (11 atoms, 448 k-points): 27 s on 16 vCPUs (Intel Xeon).", "Together these used 20 vCPU-minutes."]}}